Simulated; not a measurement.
{"formula": "K2Pd3S4", "space_group": "Fddd", "property": "shifts of the vibrations at Γ with pressure", "method": {"name": "harmonic modes at Γ, from force constants by perturbation theory in r²SCAN, in cells with 2% less and more volume, with the shape and atoms relaxed", "program": "The DFT code, with our own scripts for the modes and their slopes", "known_error": "In our tests on 14 insulators without moments, half of 62 measured slopes, all under 10 cm⁻¹ per GPa, were met within 0.4, and nine in ten within 1.1."}, "notes": ["A Grüneisen parameter is −d ln ν/d ln V, and a slope is that times the frequency over the bulk modulus, both at zero pressure and 0 K.", "Under 50 cm⁻¹ neither a Grüneisen parameter nor a slope counts as a value, since a small error in the forces can change them much.", "In our tests, two codes' Grüneisen parameters differed by up to 0.15 for lines above 170 cm⁻¹, and mostly by up to 0.4 for those from 90 to 150, and none under 90 was compared. For a line near 90 cm⁻¹ that pressure softens fast, they were −5.9 and −4.4.", "Polar modes are taken at their transverse frequencies.", "The remaining notes are on the crystal's structure and ground state.", "The gap in r²SCAN is typically 20 to 30% too narrow, by our tests."], "values": {"highest_mode_slope_cm-1_per_GPa": 5.4, "highest_mode_gruneisen_parameter": 0.38, "least_gruneisen_parameter_of_modes_from_50_cm-1": 0.0, "modes": [{"frequency_cm-1": 26, "symmetry": "B2g", "allowed_in": "Raman", "gruneisen_parameter": null, "slope_cm-1_per_GPa": null, "kinetic_energy_and_motion": "Pd 69%, S 27%"}, {"frequency_cm-1": 27, "symmetry": "B3g", "allowed_in": "Raman", "gruneisen_parameter": null, "slope_cm-1_per_GPa": null, "kinetic_energy_and_motion": "Pd 65%, S 24%"}, {"frequency_cm-1": 45, "symmetry": "B1g", "allowed_in": "Raman", "gruneisen_parameter": null, "slope_cm-1_per_GPa": null, "kinetic_energy_and_motion": "Pd 74%, S 25%"}, {"frequency_cm-1": 63, "symmetry": "B2g", "allowed_in": "Raman", "gruneisen_parameter": 5.0, "slope_cm-1_per_GPa": 12.4, "kinetic_energy_and_motion": "K 97%"}, {"frequency_cm-1": 64, "symmetry": "B3u", "allowed_in": "infrared", "gruneisen_parameter": 3.3, "slope_cm-1_per_GPa": 8.4, "kinetic_energy_and_motion": "K 100%"}, {"frequency_cm-1": 65, "symmetry": "B3g", "allowed_in": "Raman", "gruneisen_parameter": 4.4, "slope_cm-1_per_GPa": 11.5, "kinetic_energy_and_motion": "K 90%"}, {"frequency_cm-1": 69, "symmetry": "B2u", "allowed_in": "infrared", "gruneisen_parameter": 2.6, "slope_cm-1_per_GPa": 7.2, "kinetic_energy_and_motion": "K 95%"}, {"frequency_cm-1": 72, "symmetry": "B2u", "allowed_in": "infrared", "gruneisen_parameter": 4.2, "slope_cm-1_per_GPa": 12.1, "kinetic_energy_and_motion": "K 90%"}, {"frequency_cm-1": 78, "symmetry": "B3u", "allowed_in": "infrared", "gruneisen_parameter": 3.6, "slope_cm-1_per_GPa": 11.1, "kinetic_energy_and_motion": "K 84%"}, {"frequency_cm-1": 85, "symmetry": "B3u", "allowed_in": "infrared", "gruneisen_parameter": 0.0, "slope_cm-1_per_GPa": 0.0, "kinetic_energy_and_motion": "Pd 100%"}, {"frequency_cm-1": 85, "symmetry": "B3g", "allowed_in": "Raman", "gruneisen_parameter": 0.0, "slope_cm-1_per_GPa": 0.0, "kinetic_energy_and_motion": "Pd 99%"}, {"frequency_cm-1": 87, "symmetry": "B1u", "allowed_in": "infrared", "gruneisen_parameter": 4.1, "slope_cm-1_per_GPa": 14.2, "kinetic_energy_and_motion": "K 84%"}, {"frequency_cm-1": 95, "symmetry": "B3g", "allowed_in": "Raman", "gruneisen_parameter": 1.7, "slope_cm-1_per_GPa": 6.5, "kinetic_energy_and_motion": "K 98%"}, {"frequency_cm-1": 95, "symmetry": "B2g", "allowed_in": "Raman", "gruneisen_parameter": 1.9, "slope_cm-1_per_GPa": 7.0, "kinetic_energy_and_motion": "K 97%"}, {"frequency_cm-1": 96, "symmetry": "B1g", "allowed_in": "Raman", "gruneisen_parameter": 2.9, "slope_cm-1_per_GPa": 11.1, "kinetic_energy_and_motion": "K 99%"}, {"frequency_cm-1": 112, "symmetry": "Ag", "allowed_in": "Raman", "gruneisen_parameter": 2.4, "slope_cm-1_per_GPa": 10.5, "kinetic_energy_and_motion": "K 96%"}, {"frequency_cm-1": 117, "symmetry": "Au", "allowed_in": "neither Raman nor infrared", "gruneisen_parameter": 1.3, "slope_cm-1_per_GPa": 6.2, "kinetic_energy_and_motion": "K 79%"}, {"frequency_cm-1": 127, "symmetry": "B1g", "allowed_in": "Raman", "gruneisen_parameter": 0.1, "slope_cm-1_per_GPa": 0.6, "kinetic_energy_and_motion": "Pd 69%, S 31%"}, {"frequency_cm-1": 128, "symmetry": "Au", "allowed_in": "neither Raman nor infrared", "gruneisen_parameter": 0.8, "slope_cm-1_per_GPa": 4.0, "kinetic_energy_and_motion": "Pd 55%, S 25%, K 20%"}, {"frequency_cm-1": 128, "symmetry": "B1u", "allowed_in": "infrared", "gruneisen_parameter": 0.1, "slope_cm-1_per_GPa": 0.7, "kinetic_energy_and_motion": "Pd 69%, S 30%"}, {"frequency_cm-1": 129, "symmetry": "Ag", "allowed_in": "Raman", "gruneisen_parameter": 0.5, "slope_cm-1_per_GPa": 2.7, "kinetic_energy_and_motion": "Pd 67%, S 29%"}, {"frequency_cm-1": 147, "symmetry": "B3u", "allowed_in": "infrared", "gruneisen_parameter": 0.1, "slope_cm-1_per_GPa": 0.7, "kinetic_energy_and_motion": "Pd 85%"}, {"frequency_cm-1": 147, "symmetry": "B2u", "allowed_in": "infrared", "gruneisen_parameter": 0.1, "slope_cm-1_per_GPa": 0.6, "kinetic_energy_and_motion": "Pd 85%"}, {"frequency_cm-1": 147, "symmetry": "B3g", "allowed_in": "Raman", "gruneisen_parameter": 0.2, "slope_cm-1_per_GPa": 1.1, "kinetic_energy_and_motion": "Pd 85%"}, {"frequency_cm-1": 148, "symmetry": "B2g", "allowed_in": "Raman", "gruneisen_parameter": 0.1, "slope_cm-1_per_GPa": 0.7, "kinetic_energy_and_motion": "Pd 85%"}, {"frequency_cm-1": 194, "symmetry": "B2u", "allowed_in": "infrared", "gruneisen_parameter": 0.19, "slope_cm-1_per_GPa": 1.4, "kinetic_energy_and_motion": "Pd 61%, S 39%"}, {"frequency_cm-1": 196, "symmetry": "B2g", "allowed_in": "Raman", "gruneisen_parameter": 0.29, "slope_cm-1_per_GPa": 2.3, "kinetic_energy_and_motion": "Pd 62%, S 38%"}, {"frequency_cm-1": 235, "symmetry": "B3u", "allowed_in": "infrared", "gruneisen_parameter": 0.28, "slope_cm-1_per_GPa": 2.6, "kinetic_energy_and_motion": "S 100%; stretches Pd–S"}, {"frequency_cm-1": 236, "symmetry": "B3g", "allowed_in": "Raman", "gruneisen_parameter": 0.31, "slope_cm-1_per_GPa": 2.9, "kinetic_energy_and_motion": "S 100%; stretches Pd–S"}, {"frequency_cm-1": 237, "symmetry": "B2u", "allowed_in": "infrared", "gruneisen_parameter": 0.4, "slope_cm-1_per_GPa": 3.8, "kinetic_energy_and_motion": "S 100%; stretches Pd–S"}, {"frequency_cm-1": 238, "symmetry": "B2g", "allowed_in": "Raman", "gruneisen_parameter": 0.44, "slope_cm-1_per_GPa": 4.2, "kinetic_energy_and_motion": "S 99%; stretches Pd–S"}, {"frequency_cm-1": 249, "symmetry": "B1g", "allowed_in": "Raman", "gruneisen_parameter": 0.38, "slope_cm-1_per_GPa": 3.8, "kinetic_energy_and_motion": "S 70%, Pd 30%; stretches Pd–S"}, {"frequency_cm-1": 250, "symmetry": "B1u", "allowed_in": "infrared", "gruneisen_parameter": 0.38, "slope_cm-1_per_GPa": 3.8, "kinetic_energy_and_motion": "S 70%, Pd 30%; stretches Pd–S"}, {"frequency_cm-1": 252, "symmetry": "Au", "allowed_in": "neither Raman nor infrared", "gruneisen_parameter": 0.38, "slope_cm-1_per_GPa": 3.8, "kinetic_energy_and_motion": "S 68%, Pd 32%; stretches Pd–S"}, {"frequency_cm-1": 254, "symmetry": "Ag", "allowed_in": "Raman", "gruneisen_parameter": 0.46, "slope_cm-1_per_GPa": 4.6, "kinetic_energy_and_motion": "S 72%, Pd 28%; stretches Pd–S"}, {"frequency_cm-1": 276, "symmetry": "Au", "allowed_in": "neither Raman nor infrared", "gruneisen_parameter": 0.37, "slope_cm-1_per_GPa": 4.1, "kinetic_energy_and_motion": "S 99%; stretches Pd–S"}, {"frequency_cm-1": 276, "symmetry": "B1u", "allowed_in": "infrared", "gruneisen_parameter": 0.5, "slope_cm-1_per_GPa": 5.5, "kinetic_energy_and_motion": "S 97%; stretches Pd–S"}, {"frequency_cm-1": 276, "symmetry": "Ag", "allowed_in": "Raman", "gruneisen_parameter": 0.42, "slope_cm-1_per_GPa": 4.6, "kinetic_energy_and_motion": "S 98%; stretches Pd–S"}, {"frequency_cm-1": 279, "symmetry": "B1g", "allowed_in": "Raman", "gruneisen_parameter": 0.53, "slope_cm-1_per_GPa": 5.9, "kinetic_energy_and_motion": "S 99%; stretches Pd–S"}, {"frequency_cm-1": 284, "symmetry": "B3u", "allowed_in": "infrared", "gruneisen_parameter": 0.62, "slope_cm-1_per_GPa": 7.0, "kinetic_energy_and_motion": "S 98%; stretches Pd–S"}, {"frequency_cm-1": 285, "symmetry": "B3g", "allowed_in": "Raman", "gruneisen_parameter": 0.66, "slope_cm-1_per_GPa": 7.5, "kinetic_energy_and_motion": "S 93%; stretches Pd–S"}, {"frequency_cm-1": 287, "symmetry": "B1u", "allowed_in": "infrared", "gruneisen_parameter": 0.22, "slope_cm-1_per_GPa": 2.5, "kinetic_energy_and_motion": "S 73%, Pd 27%; stretches Pd–S"}, {"frequency_cm-1": 294, "symmetry": "B2u", "allowed_in": "infrared", "gruneisen_parameter": 0.43, "slope_cm-1_per_GPa": 5.0, "kinetic_energy_and_motion": "S 56%, Pd 44%; stretches Pd–S"}, {"frequency_cm-1": 295, "symmetry": "B3u", "allowed_in": "infrared", "gruneisen_parameter": 0.36, "slope_cm-1_per_GPa": 4.2, "kinetic_energy_and_motion": "S 59%, Pd 41%; stretches Pd–S"}, {"frequency_cm-1": 295, "symmetry": "B2g", "allowed_in": "Raman", "gruneisen_parameter": 0.48, "slope_cm-1_per_GPa": 5.7, "kinetic_energy_and_motion": "S 57%, Pd 43%; stretches Pd–S"}, {"frequency_cm-1": 299, "symmetry": "B3g", "allowed_in": "Raman", "gruneisen_parameter": 0.48, "slope_cm-1_per_GPa": 5.7, "kinetic_energy_and_motion": "S 64%, Pd 36%; stretches Pd–S"}, {"frequency_cm-1": 303, "symmetry": "B1g", "allowed_in": "Raman", "gruneisen_parameter": 0.39, "slope_cm-1_per_GPa": 4.7, "kinetic_energy_and_motion": "S 75%, Pd 25%; stretches Pd–S"}, {"frequency_cm-1": 315, "symmetry": "B2u", "allowed_in": "infrared", "gruneisen_parameter": 0.54, "slope_cm-1_per_GPa": 6.8, "kinetic_energy_and_motion": "S 61%, Pd 39%; stretches Pd–S"}, {"frequency_cm-1": 320, "symmetry": "B2g", "allowed_in": "Raman", "gruneisen_parameter": 0.58, "slope_cm-1_per_GPa": 7.4, "kinetic_energy_and_motion": "S 63%, Pd 37%; stretches Pd–S"}, {"frequency_cm-1": 356, "symmetry": "Au", "allowed_in": "neither Raman nor infrared", "gruneisen_parameter": 0.31, "slope_cm-1_per_GPa": 4.3, "kinetic_energy_and_motion": "S 100%; stretches Pd–S"}, {"frequency_cm-1": 359, "symmetry": "Ag", "allowed_in": "Raman", "gruneisen_parameter": 0.38, "slope_cm-1_per_GPa": 5.4, "kinetic_energy_and_motion": "S 100%; stretches Pd–S"}], "bulk_modulus_GPa": 25, "percent_change_of_axes_for_1_percent_of_volume": {"a": 0.09, "b": 0.24, "c": 0.67}}, "structure": {"origin_choice": 2, "cell": {"a": 6.12, "b": 10.704, "c": 25.839}, "sites": [["K", "16g", 0.125, 0.125, 0.5467], ["Pd", "8a", 0.125, 0.125, 0.125], ["Pd", "16g", 0.125, 0.125, 0.3742], ["S", "32h", 0.1192, 0.2912, 0.0651]], "relaxed_in": "r²SCAN", "starting_structure": "a calculated one from the Materials Project"}, "ground_state": {"method": "r²SCAN", "program": "dft", "energy_above_hull_meV_per_atom": 0, "magnetic_order": "none"}, "notes_on_the_results": {"notes": ["A separate calculation of its harmonic spectrum, by frozen waves, found no imaginary mode at its own wavevectors."]}, "run_times": {"this_property": ["r²SCAN relaxation in a fixed cell, 6 runs (18 atoms, 96 k-points): from 11 s (1 step) to 22 s (4 steps) on 16 vCPUs (AMD EPYC), summing to 93 s.", "r²SCAN DFPT Γ-point phonons with their ground state, 4 runs (18 atoms): from 1.7 min (75 k-points) to 4.3 min (240 k-points) on 16 vCPUs (Intel Xeon), summing to 14 min.", "Together these used 4.0 vCPU-hours."]}}